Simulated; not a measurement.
{"formula": "Tl6SeI4", "space_group": "P4/mnc", "property": "the band gap in LAK, TASK, mTASK or HLE17, semilocal stand-ins for a hybrid", "method": {"name": "a meta-GGA made for gaps, starting from the crystal as relaxed in r²SCAN+rVV10", "program": "VASP 6.6.1", "settings": {"functional": "TASK"}, "run_in": "TASK", "in_general": "Each meta-GGA is self-consistent on the ground state's structure and magnetic order, without spin–orbit coupling. Against measured gaps, our mean signed errors for s–p semiconductors and for insulators over 4.5 eV were: TASK +0.1 and −0.5 eV, mTASK +0.4 and +0.5, LAK −0.2 and −2.4, HLE17 −0.3 and −1.7, and r²SCAN −0.6 and −2.5. All were low for oxides with empty d shells, and TASK averaged −0.7 in oxides and fluorides. VASP gives the levels, and our own scripts find the band edges. Any check in GPAW calls Libxc through a wrapper of our own for LAK and HLE17, and makes some of its PAW files afresh.", "caveats": ["With Tl, Pb or Bi, TASK's gaps lay 0.9 eV over the measured ones on average in our 15 tests, partly for want of spin–orbit coupling."]}, "notes": ["With Tl, Pb or Bi, TASK's gaps lay 0.9 eV over the measured ones on average in our 15 tests, partly for want of spin–orbit coupling."], "values": {"band_gap_in_TASK_in_eV": 2.8, "excess_of_the_least_direct_gap_over_the_band_gap_in_TASK_in_eV": 0}, "structure": {"cell": {"a": 9.126, "c": 9.696}, "sites": [["Tl", "4e", 0, 0, 0.3064], ["Tl", "8h", 0.1106, 0.3181, 0], ["Se", "2a", 0, 0, 0], ["I", "8g", 0.1632, 0.6632, 0.25]], "relaxed_in": "r²SCAN+rVV10", "starting_structure": "a measured one from the Crystallography Open Database"}, "notes_on_the_results": {"notes": ["Band gap in TASK, by VASP, on the structure that r²SCAN+rVV10 gave: 2.80 eV, direct, at Γ.", "Band gap in r²SCAN+rVV10 itself, by our DFT code in the ground state: 1.67 eV, direct, at Γ."]}, "run_times": {"this_calculation": ["VASP, TASK ground state and band-edge search (22 atoms, 3×3×3 k-mesh): 20 min on 16 vCPUs (AMD EPYC)."]}}